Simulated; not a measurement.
{"film": "amorphous silicon oxycarbide with 9% C and no H", "guest": "Rh", "charge": "+1", "method": "Plane-wave PAW DFT in our DFT code, at Γ, in fixed periodic cells with one added atom of the guest. Many starts were proposed by a learned potential, and r²SCAN found every structure here, with a cutoff of 330 eV, coarse grids and a held total spin. Energies are single points at those structures, with a free spin and the program's search for lower electronic states, in r²SCAN, r²SCAN+rVV10 and PBEsol at 570 eV, and in HSE06 and DD-PBE0 at 510 eV. (The cutoffs are smooth, and the program's warnings quote their upper ends, 10% higher.) Another method may prefer another site, spin or path than r²SCAN's. DD-PBE0 is PBE0 with 1/ε∞ of exact exchange, here 0.39. A full shell with a wide gap was tested for a magnetic state only in r²SCAN. There is no spin–orbit coupling, and no thermal or zero-point term. A cell's highest filled and lowest empty Kohn–Sham levels are given where they lie at the guest, shifted for its images, which can put them outside the gap.", "cells": "The film is modelled by 5 periodic cells, with no surface, which were chosen from 12 for a low energy and a wide gap. Each was built from chosen groups, with no dangling bond, by Wooten, Winer and Weaire's bond switching on our own rough springs, at a chosen 2.3 g/cm³, so its chemistry is assumed, and a deposited film has more defects. The learned potential PET-MAD-S 1.6 then relaxed each, with or without a brief anneal, and kept whichever of 50 or more local disturbances lowered it, and r²SCAN+rVV10 relaxed it to zero stress. This record uses 3 of them.", "check_against_measurements": "This film and charge haven't been checked. In the method's main check, which it missed, singly charged ions' barriers in SiO₂ and As₂Se₃ were about a quarter too low. Six looser comparisons were from 56% too low to 31% too high, and four disputed or doubtful measurements were missed by factors of 2 to 9.", "known_errors": "Cells' barriers scatter by a median 21% of their mean. A missed chain leaves a barrier too high, and a missed site too low. Searched twice as hard from another seed, 11 barriers under 2.8 eV moved by a mean of 7% (37% at worst). Higher ones are usually too high: 11 moved by a mean of 12% (39% at worst), mostly downwards. The RPA, at r²SCAN's structures, differed from 113 full shells' barriers by a mean of 4%, and VASP's r²SCAN from 14 barriers by 1%. In cells four times as large, 9 barriers at charge +1 moved by a mean of 1.4%, and 3 other saddles weren't found again. Real films have rarer and deeper traps, and other defects, than a few small cells do.", "film_alone": {"atoms_in_a_cell": {"Si": 42, "C": 10, "O": 64}, "density_g_per_cm3": 2.38, "r²SCAN_permittivity_at_Γ_as_a_median_of_three_cells": {"static": 4.67, "optical": 2.57}, "gap_at_Γ_eV": {"r²SCAN": 5.34, "r²SCAN+rVV10": 5.29, "PBEsol": 4.69, "HSE06": 6.15, "DD-PBE0": 8.11}}, "definitions": "A cell's barrier is the highest top on the lowest chain of hops found that takes the guest from its lowest site to a site at least 10 Å away, and counts from the lowest site. The search, in r²SCAN, pulled the guest from the low sites in many directions, ran elastic bands between some of them, converged the saddles that mattered, and relaxed to both sides of each. The other methods were run only at the first site and r²SCAN's one or two highest tops, so they can miss their own highest. It's that atom's own barrier, with no field and no other defect. The charge is the whole cell's, and the barrier has no correction for its images. The film's strain energy is that of its atoms as they stand, with the guest taken away, over the untouched film. Its lasting change compares the last site with the first, each emptied and relaxed. Two of the film's atoms count as bonded up to 0.33 Å over their covalent radii's sum, unless both are Si, Ge, B or P and they share two or more N, O or C neighbours. A bond is listed as broken or made only if their distance also changes by over 0.5 Å, and a metal's contacts with metals, Si or Ge aren't listed.", "this_charge's_mean_energy_over_the_stablest_at_mid-gap_eV": {"r²SCAN": 0.55, "HSE06": 0.37}, "mean_barrier_eV": {"r²SCAN+rVV10": 1.98, "PBEsol": 1.98, "HSE06": 1.84, "DD-PBE0": 1.81}, "methods_spread_percent_of_r²SCAN's": 9, "methods_agree_on_the_cells'_order": true, "rates": {"about": "log₁₀ of the rate a second of such a move, from each method's mean barrier, with an assumed prefactor of 10¹³ a second, no field, and the film and the charge unchanged. An error of 0.2 eV is 1.5 powers of ten at 400 °C.", "100 °C": {"r²SCAN": -13.5, "r²SCAN+rVV10": -13.7, "PBEsol": -13.7, "HSE06": -11.9, "DD-PBE0": -11.4, "r²SCAN's_slowest_and_fastest_cells": [-22.8, 1.8]}, "400 °C": {"r²SCAN": -1.7, "r²SCAN+rVV10": -1.8, "PBEsol": -1.8, "HSE06": -0.8, "DD-PBE0": -0.6, "r²SCAN's_slowest_and_fastest_cells": [-6.8, 6.8]}}, "by_cell": {"cell 1": {"search": "11 paths that a learned potential proposed, 388 pulls (25 of them drawing together atoms of the film that had lost a bond) and 19 bands met 129 sites and 49 converged saddles, in 12,106 force calls, of which the last 3,941 gained little or nothing.", "barrier_eV": {"r²SCAN+rVV10": 2.4, "PBEsol": 2.32, "HSE06": 2.38, "DD-PBE0": 2.29}, "r²SCAN": {"lowest_site": {"film's_bonds_changed": {"broken": {"Si–C": 2}}, "neighbours_Å": "C 2.04, Si 2.23, O 2.33, O 2.33, C 2.38, Si 2.51", "guest's_Bader_charge_e": -0.17, "cell's_moment_μB": 0, "highest_filled_level": {"over_the_film's_valence_edge_eV": -0.4, "share_on_the_guest": 0.4}, "lowest_empty_level": {"over_the_film's_valence_edge_eV": 2.19, "share_on_the_guest": 0.44}, "film's_strain_energy_eV": 5.08, "atoms_within_3.6_Å_of_the_guest_xyz": "C -1.74 1.00 0.39; Si 2.13 0.63 -0.18; O 2.05 -0.99 -0.51; O -0.92 -0.93 -1.93; C 0.44 0.96 2.13; Si 0.42 1.92 -1.57; Si -1.32 0.48 2.12; O -1.35 -1.17 2.10; O 2.06 1.70 -1.41; O 0.60 -2.89 1.32; Si -1.60 2.80 0.17; Si -3.21 0.23 -0.34; O -0.22 1.35 -2.94; Si -0.16 -0.25 -3.24; O -3.03 -1.40 -0.54; O 3.14 1.12 0.94; Si 0.53 2.83 2.03; Si -2.29 -1.94 -1.87; O 1.40 -0.60 -3.19; Si -0.79 -2.68 2.19"}, "highest_top": {"distance_from_the_lowest_site_Å": 3.2, "film's_bonds_changed_since_then": {"broken": {"Si–C": 1}, "made": {"Si–C": 2}}, "neighbours_Å": "C 1.99, Si 2.13, C 2.25, O 2.29, Si 2.39, O 2.65", "guest's_Bader_charge_e": -0.23, "cell's_moment_μB": 0, "highest_filled_level": {"over_the_film's_valence_edge_eV": 0.21, "share_on_the_guest": 0.56}, "lowest_empty_level": {"over_the_film's_valence_edge_eV": 2.05, "share_on_the_guest": 0.45}, "film's_strain_energy_eV": 4.77}, "hops": [{"top_eV": 2.04, "next_site_eV": 0.98, "neighbours_there_Å": "O 2.01, C 2.06, O 2.11, O 2.19, Si 2.23", "guest_moves_Å": 2.3, "film's_largest_move_Å": 1.1}, {"neighbours_at_the_top_Å": "C 1.99, Si 2.13, C 2.25, O 2.29, Si 2.39, O 2.65", "next_site_eV": 0.91, "neighbours_there_Å": "C 2.06, C 2.09, O 2.15, Si 2.22, O 2.53", "guest_moves_Å": 2.2, "film's_largest_move_Å": 1.9, "lesser_sites_passed": 3}, {"top_eV": 1.74, "neighbours_at_the_top_Å": "O 2.05, O 2.08, Si 2.36, O 2.45, O 2.65, C 2.76", "next_site_eV": 1.19, "neighbours_there_Å": "O 2.00, O 2.10, Si 2.29, C 2.29, O 2.45", "guest_moves_Å": 3.7, "film's_largest_move_Å": 1.8, "lesser_sites_passed": 7}, {"top_eV": 2.16, "neighbours_at_the_top_Å": "O 2.06, O 2.22, O 2.41, O 2.46, O 2.56, Si 2.59", "next_site_eV": 1.44, "neighbours_there_Å": "O 2.14, O 2.19, O 2.22, O 2.31", "guest_moves_Å": 2.6, "film's_largest_move_Å": 0.6, "lesser_sites_passed": 1}, {"top_eV": 1.4, "neighbours_at_the_top_Å": "O 2.09, O 2.56, O 2.65", "next_site_eV": 1.41, "neighbours_there_Å": "O 2.09, O 2.10, O 2.15", "guest_moves_Å": 4.1, "film's_largest_move_Å": 0.3, "lesser_sites_passed": 3}, {"top_eV": 1.39, "neighbours_at_the_top_Å": "O 2.08, O 2.09, O 2.62", "next_site_eV": 1.44, "neighbours_there_Å": "O 2.03, O 2.21, O 2.24", "guest_moves_Å": 1.5, "film's_largest_move_Å": 0.3}], "film's_bonds_changed_at_the_end": {"made": {"Si–C": 2}}, "lasting_change_in_the_film_eV": 0.0}}, "cell 2": {"search": "336 pulls and 18 bands met 80 sites and 29 converged saddles, in 8,576 force calls, of which the last 3,662 gained little or nothing.", "barrier_eV": {"r²SCAN": 0.83, "r²SCAN+rVV10": 0.9, "PBEsol": 0.88, "HSE06": 0.61, "DD-PBE0": 0.62}, "r²SCAN": {"lowest_site": {"film's_bonds_changed": "none", "neighbours_Å": "O 2.38, O 2.38, O 2.47, O 2.57, O 2.58", "guest's_Bader_charge_e": 0.76, "cell's_moment_μB": 2.0, "guest's_Hirshfeld_moment_μB": 1.82, "highest_filled_level": {"over_the_film's_valence_edge_eV": 0.82, "share_on_the_guest": 0.91}, "lowest_empty_level": {"over_the_film's_valence_edge_eV": 2.71, "share_on_the_guest": 0.88}, "film's_strain_energy_eV": 0.37, "atoms_within_3.6_Å_of_the_guest_xyz": "O 0.51 1.88 -1.36; O -0.65 -1.31 -1.88; O 1.92 -1.10 1.11; O 0.93 1.00 2.18; O -0.31 -2.54 0.34; O 1.97 -1.81 -1.32; Si -0.67 -2.82 -1.24; Si 2.20 -0.02 2.30; O -1.07 3.06 0.31; Si 2.09 1.71 -1.86; Si 2.90 -1.70 -0.02; O -1.56 1.60 2.51; O 2.88 1.74 -0.44; Si -0.57 3.14 -1.24; Si -0.26 1.05 3.32; O 2.39 0.31 -2.62"}, "highest_top": {"distance_from_the_lowest_site_Å": 3.7, "film's_bonds_changed_since_then": "none", "neighbours_Å": "O 2.22", "guest's_Bader_charge_e": 0.8, "cell's_moment_μB": 2.0, "guest's_Hirshfeld_moment_μB": 1.89, "highest_filled_level": {"over_the_film's_valence_edge_eV": -0.17, "share_on_the_guest": 0.91}, "lowest_empty_level": {"over_the_film's_valence_edge_eV": 1.61, "share_on_the_guest": 0.94}, "film's_strain_energy_eV": 0.37, "atoms_within_3.6_Å_of_the_guest_xyz": "O -0.84 1.40 -1.50; O -0.58 -2.35 -1.18; O 0.24 2.57 1.23; Si -2.39 0.79 -1.71; O -2.27 -0.75 -2.01; O -3.08 0.85 -0.23; O 2.17 0.97 2.34; Si 1.85 2.40 1.61; Si -0.14 2.30 -2.76"}, "hops": [{"top_eV": 0.67, "neighbours_at_the_top_Å": "O 2.22, O 2.43, O 2.64", "next_site_eV": 0.48, "guest_moves_Å": 2.5, "film's_largest_move_Å": 0.2}, {"top_eV": 0.61, "next_site_eV": 0.33, "neighbours_there_Å": "O 2.37, O 2.38, O 2.50", "guest_moves_Å": 1.4, "film's_largest_move_Å": 0.2, "lesser_sites_passed": 1}, {"top_eV": 0.83, "neighbours_at_the_top_Å": "O 2.22", "next_site_eV": 0.55, "neighbours_there_Å": "O 2.17, O 2.17, O 2.43, O 2.52", "guest_moves_Å": 4.0, "film's_largest_move_Å": 0.2, "lesser_sites_passed": 1}, {"top_eV": 0.73, "neighbours_at_the_top_Å": "O 2.23, O 2.31, O 2.63, O 2.66", "next_site_eV": 0.45, "neighbours_there_Å": "O 2.20, O 2.40, O 2.40", "guest_moves_Å": 4.8, "film's_largest_move_Å": 0.3, "lesser_sites_passed": 3}], "film's_bonds_changed_at_the_end": "none", "lasting_change_in_the_film_eV": 0.0}}, "cell 3": {"search": "6 paths that a learned potential proposed, 1448 pulls (139 of them drawing together atoms of the film that had lost a bond) and 40 bands met 168 sites and 65 converged saddles, in 28,812 force calls, of which the last 14,052 gained little or nothing.", "barrier_eV": {"r²SCAN": 2.65, "r²SCAN+rVV10": 2.65, "PBEsol": 2.76, "HSE06": 2.54, "DD-PBE0": 2.53}, "r²SCAN": {"lowest_site": {"film's_bonds_changed": {"broken": {"Si–C": 2}, "made": {"Si–O": 1}}, "neighbours_Å": "C 2.03, C 2.13, Si 2.18, O 2.40", "guest's_Bader_charge_e": -0.19, "cell's_moment_μB": 0, "highest_filled_level": {"over_the_film's_valence_edge_eV": 0.12, "share_on_the_guest": 0.59}, "lowest_empty_level": {"over_the_film's_valence_edge_eV": 2.21, "share_on_the_guest": 0.48}, "film's_strain_energy_eV": 3.94, "atoms_within_3.6_Å_of_the_guest_xyz": "C 0.10 1.79 0.96; C -2.05 -0.42 0.41; Si 0.51 -0.91 1.91; O -1.26 1.43 -1.46; Si -2.26 0.07 -1.40; Si -1.16 2.50 -0.17; O -0.55 -2.41 1.65; O -1.54 -1.11 -2.34; Si -0.35 1.52 2.75; O 0.26 0.05 3.19; Si 1.83 2.48 0.88; Si -2.22 -2.11 1.12; O 2.74 1.81 -0.31; O 1.92 -1.59 2.21; Si -2.87 0.89 1.56; O 1.97 -2.98 -0.08"}, "highest_top": {"distance_from_the_lowest_site_Å": 1.9, "film's_bonds_changed_since_then": {"broken": {"Si–O": 1}, "made": {"Si–C": 1, "Si–O": 1}}, "neighbours_Å": "C 2.05, O 2.13, Si 2.30, C 2.43, O 2.44, Si 2.46, O 2.52, Si 2.60", "guest's_Bader_charge_e": 0.09, "cell's_moment_μB": 0, "highest_filled_level": {"over_the_film's_valence_edge_eV": 1.44, "share_on_the_guest": 0.73}, "lowest_empty_level": {"over_the_film's_valence_edge_eV": 2.56, "share_on_the_guest": 0.46}, "film's_strain_energy_eV": 2.48, "atoms_within_3.6_Å_of_the_guest_xyz": "C -1.59 -0.08 -1.29; O -0.07 -2.05 -0.57; Si 2.11 0.85 0.35; C 0.97 2.17 -0.49; O 1.35 0.92 1.81; Si -2.11 1.25 -0.02; O -1.20 1.73 1.38; Si 0.36 2.21 1.33; Si -1.72 -1.82 -0.74; O 2.81 -0.53 0.02; O -2.30 -1.70 0.83; Si -0.32 2.74 -1.75; Si -1.43 0.42 -3.05; O -0.42 1.74 -3.04; Si 0.53 -3.51 -0.14"}, "hops": [{"top_eV": 2.65, "neighbours_at_the_top_Å": "C 2.05, O 2.13, Si 2.30, C 2.43, O 2.44, Si 2.46, O 2.52, Si 2.60", "next_site_eV": 1.42, "guest_moves_Å": 2.6, "film's_largest_move_Å": 1.3, "lesser_sites_passed": 1}, {"top_eV": 2.56, "neighbours_at_the_top_Å": "O 2.05, O 2.13, Si 2.22, O 2.24, O 2.33, C 2.75", "next_site_eV": 1.7, "neighbours_there_Å": "O 1.95, O 2.00, O 2.35, Si 2.35", "guest_moves_Å": 1.1, "film's_largest_move_Å": 1.1}, {"top_eV": 1.87, "neighbours_at_the_top_Å": "O 2.04", "next_site_eV": 1.59, "neighbours_there_Å": "O 2.21, O 2.26", "guest_moves_Å": 2.8, "film's_largest_move_Å": 1.0, "lesser_sites_passed": 1}, {"top_eV": 1.91, "neighbours_at_the_top_Å": "O 2.03", "next_site_eV": 2.37, "neighbours_there_Å": "O 2.02, O 2.06, O 2.21", "guest_moves_Å": 1.6, "film's_largest_move_Å": 0.3}, {"top_eV": 2.02, "neighbours_at_the_top_Å": "O 2.01, O 2.46, O 2.56, O 2.59", "next_site_eV": 1.99, "neighbours_there_Å": "O 2.01, O 2.16, O 2.18", "guest_moves_Å": 3.0, "film's_largest_move_Å": 0.2, "lesser_sites_passed": 2}, {"top_eV": 2.45, "neighbours_at_the_top_Å": "O 2.07, O 2.24, O 2.28, O 2.49, Si 2.50, O 2.67", "next_site_eV": 1.62, "neighbours_there_Å": "O 2.11, O 2.15, O 2.60, O 2.60", "guest_moves_Å": 2.6, "film's_largest_move_Å": 0.3, "lesser_sites_passed": 1}], "film's_bonds_changed_at_the_end": {"broken": {"Si–O": 1}, "made": {"Si–C": 2}}, "lasting_change_in_the_film_eV": 0.0}}}, "doubts": ["Some of these results are doubtful; see the notes after them."], "notes_on_the_results": {"doubts": ["In cell 3 the single points put the barrier far from the search's own, so an electronic state probably differs."]}, "run_times": ["further relaxations at one charge, in r²SCAN at the searches' cutoff, in our DFT code, 3 runs (117 atoms): 124 to 174 s each on one H100.", "a stretch of the search for hops, in r²SCAN at the searches' cutoff, in our DFT code, 6 runs (117 atoms): 373 to 3,809 s each on one H100.", "searches for saddles and their ends with a learned potential, and not DFT, 4 runs (117 atoms): 391 to 489 s each on one shared H100.", "saddles from proposed paths, in r²SCAN at the searches' cutoff, in our DFT code, 2 runs (117 atoms): 152 to 275 s each on one H100.", "single points in r²SCAN, with the search for lower states, in our DFT code, 9 runs (116 to 117 atoms): 113 to 1,665 s each on 8 vCPUs (AMD EPYC, AMD EPYC 9755).", "single points in r²SCAN, then r²SCAN+rVV10, then PBEsol, with the search for lower states, in our DFT code, 8 runs (117 atoms): 191 to 1,173 s each on 8 vCPUs (AMD EPYC, AMD EPYC 9755).", "single points in HSE06, then DD-PBE0, with the search for lower states, in our DFT code, 8 runs (117 atoms): 34 to 61 s each on one H100.", "relaxations of the film with the guest taken out, in r²SCAN at the searches' cutoff, in our DFT code, 3 runs (116 atoms): 165 to 242 s each on 4 vCPUs (AMD EPYC 9755)."]}